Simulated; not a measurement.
{"formula": "La4CoIn12", "space_group": "Im-3m", "property": "Bader charges", "method": {"name": "r²SCAN, with Bader's analysis of the density", "program": "our DFT code", "known_error": "In our tests on over 100 crystals, our DFT code's and VASP's mean charges of an element differed by 0.01 e in the median, and by about 0.3 e at most, in perchlorates, where our DFT code's match a calculation with all the electrons."}, "notes": ["Sites are numbered by element in the order of the structure's list, and are given only where an element's atoms differ by 0.05 e or more.", "A Bader charge is not an oxidation state: in a salt it's usually smaller, and in an alloy it also counts how the atoms share the space.", "Our own script averages the atoms' charges, and gives any maximum of the density on a bond between two like atoms of a non-metal or metalloid to those atoms.", "Electrons between the atoms, as in an electride, count as an atom's unless the density has a maximum there.", "The remaining notes are on the crystal's structure and ground state.", "r²SCAN puts the magnetic metals Cr, Fe and Co too low in energy beside many of their compounds, so one that has been made can seem unstable, most of all where that element is among its competing phases."], "caution": "The crystal's structure or ground state is in some doubt; see the notes after the results.", "values": {"mean_charges_e": {"La": 1.26, "Co": -0.41, "In": -0.39}, "charges_of_unlike_sites_e": {"In1": -0.43, "In2": -0.34}, "mean_basin_volumes_Å3": {"La": 23.9, "Co": 16.7, "In": 26.8}}, "structure": {"cell": {"a": 9.542}, "sites": [["La", "8c", 0.25, 0.25, 0.25], ["Co", "2a", 0, 0, 0], ["In", "12d", 0.25, 0, 0.5], ["In", "12e", 0.274, 0, 0]], "relaxed_in": "r²SCAN", "starting_structure": "a calculated one from the Alexandria database"}, "ground_state": {"method": "r²SCAN", "program": "our DFT code", "energy_above_hull_meV_per_atom": 30, "magnetic_order": "antiferromagnetic"}, "notes_on_the_results": {"notes": ["The remaining notes are on the crystal's structure and ground state.", "Only some starts reach its moments, and DFT often gives such a metal moments that the real one lacks, so this one's may not be real.", "In its magnetic order, a distortion shifts atoms by up to 0.01 Å, which is averaged out in the structure that is given."]}, "run_times": {"this_property": ["Our DFT code, r²SCAN single point with Bader charges (34 atoms, 256 k-points, spin-polarised): 7.6 min on 16 vCPUs (AMD EPYC)."]}}